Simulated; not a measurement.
{"formula": "BeTe", "space_group": "P6_3mc", "property": "doping limits", "method": {"name": "r²SCAN supercells of the charged native defects, at one k-point, corrected for their size, and set against HSE06's band edges", "program": "VASP 6.6.1, with our DFT code for the band edges and the permittivity, and pydefect 0.10.1 for the correction", "known_error": "Where two crystals' limits differed by 0.75 eV or more, the one with the lower value had reached the higher measured carrier density in 26 of 26 p-type pairs, mostly against three oxides, and 36 of 47 n-type ones, and in wide gaps the limits can be too hopeful by 0.7 eV or more."}, "notes": ["The limits are from vacancies of Be and Te; interstitial Be and Te; the antisites Te on Be and Be on Te. Net charges are in brackets, with any spin. With its electrons paired, each is taken at its usual charges, or, if it has none, at growing charges of both signs, up to one that is too great for it, and beyond 4 only as far as its ions' full charges lead. Unpaired electrons are tried where one of those states has a level for them. A listed state needn't be the defect's stable one anywhere in the gap, and at a high charge may include carriers that the host traps beside it. The supercell has 48 atoms, and its images lie 10.3 Å apart. There, at one mean-value k-point, away from Γ, VASP relaxed 32 defect structures with PBEsol, and then, with r²SCAN, each defect's best at each charge that it held. A relaxation stops, often at its first step in the second functional, once it is predicted to gain under 4 meV more in the first or 8 meV in the second, and that gain is counted. One that runs out of steps may have up to 50 meV left. The size correction (after Kumagai and Oba) uses a static permittivity of 7.9 to 8.3 by axis.", "A limit is the Fermi level at which the first of these native defects costs nothing, and says nothing of whether a dopant dissolves or is shallow.", "The remaining notes are on the crystal's structure and ground state.", "The gap in r²SCAN is typically 20 to 30% too narrow, by our tests.", "With spin–orbit coupling a gap in r²SCAN is usually too narrow, so it needn't be nearer the real one than the gap without."], "values": {"host_band_gap_eV": 2.92, "p_type_limit_above_valence_band_eV": -1.03, "n_type_limit_below_conduction_band_eV": 0.99, "growth_for_these_limits": "the best for each doping"}, "structure": {"cell": {"a": 3.987, "c": 6.582}, "sites": [["Be", "2b", "1/3", "2/3", 0], ["Te", "2b", "1/3", "2/3", 0.3736]], "relaxed_in": "r²SCAN", "starting_structure": "a calculated one from the Materials Project"}, "ground_state": {"method": "r²SCAN", "program": "our DFT code", "energy_above_hull_meV_per_atom": 6, "magnetic_order": "none"}, "notes_on_the_results": {"notes": ["Aligned by the mean electrostatic potential, HSE06's valence-band top lies 0.28 eV below r²SCAN's, and its conduction-band bottom 0.07 eV above r²SCAN's, whose gap is 2.57 eV with the supercell's settings. These values leave out spin–orbit coupling, which narrows the ground state's gap by 0.29 eV. The chemical potentials are bounded by the crystal's competing phases, calculated in our DFT code with r²SCAN at 0 K. Any lower form of its own formula is ignored.", "p-type limit: −1.03 eV, counted from the valence-band top into the gap, and so inside the band. Only with the Fermi level there would interstitial Be (2+) cost nothing. This is in the growth that favours p-type doping most, with chemical potentials, counted from the elements at 0 K, of −0.92 eV for Be and 0.00 eV for Te, in equilibrium with elemental Te.", "In that growth, with the Fermi level at the valence-band top, the formation energies, in the order in which the donors would pin it, are 2.07 eV for interstitial Be (2+), 2.16 eV for Te on Be (2+), 2.46 eV for the Te vacancy (2+), 6.22 eV for Be on Te (4+), 6.03 eV for Be on Te (3+, spin 1/2), 2.33 eV for Te on Be (+, spin 1/2), 5.52 eV for Be on Te (2+), 3.26 eV for interstitial Be (+, spin 1/2), 3.55 eV for the Te vacancy (+, spin 1/2) and 5.71 eV for Be on Te (+, spin 1/2). Where a defect costs more at a greater charge, by these energies it never takes that charge with the Fermi level in the gap. Interstitial Be (2+) has 1 Be at 2.13 Å and 4 Te at 2.38 to 2.54 Å.", "n-type limit: 0.99 eV, counted from the conduction-band bottom into the gap. With the Fermi level there, the Be vacancy (2−) costs nothing. This is in the growth that favours n-type doping most, with chemical potentials, counted from the elements at 0 K, of 0.00 eV for Be and −0.92 eV for Te, in equilibrium with elemental Be.", "In that growth, with the Fermi level at the conduction-band bottom, the formation energies, in the order in which the acceptors would pin it, are −1.99 eV for the Be vacancy (2−), 0.32 eV for the Be vacancy (−, spin 1/2), 2.19 eV for the Te vacancy (3−, spin 1/2), 2.74 eV for Be on Te (3−, spin 1/2), 3.78 eV for Be on Te (4−), 2.29 eV for the Te vacancy (2−), 2.36 eV for Be on Te (2−), 3.95 eV for interstitial Te (2−), 3.49 eV for the Te vacancy (−, spin 1/2), 3.52 eV for Be on Te (−, spin 1/2) and 4.68 eV for interstitial Te (−, spin 1/2). Where a defect costs more at a greater charge, by these energies it never takes that charge with the Fermi level in the gap. Around the Be vacancy (2−), its 4 nearest Te (at first 2.45 Å away) move about 0.05 Å inwards.", "HSE06 often falls short in a gap this wide. DD-RSH-CAM, a hybrid whose exact exchange follows the crystal's screening in r²SCAN, puts the band edges 3.2 eV apart, by our DFT code and without spin–orbit coupling. With its edges in place of HSE06's, the same defects would give a p-type limit of −0.97 eV and an n-type limit of 1.17 eV. In our tests on four oxides and nitrides, published n-type limits lay within about 0.2 eV of DD-RSH-CAM's, and three p-type ones between the two hybrids'.", "Te on Be (4+) and Te on Be (3+) are left out, since each doesn't hold that charge here, and takes electrons from the valence band or from distant atoms. Whether a defect holds a charge was tested only in PBEsol or r²SCAN, so a state that is left out might be held with the Fermi level between r²SCAN's band edge and HSE06's. The p-type limit lies beyond r²SCAN's own band edge, so such a state could pin the Fermi level sooner. A hole or an electron in a wide orbital that is made of a band's own states is taken to move with that band's edge from r²SCAN to HSE06. The formation energies above include that change, which is 0.28 eV for the Be vacancy (−, spin 1/2). Far inside a band, a charge state that wasn't calculated can form first. So may one that the defect doesn't hold at the band's edge. Such a limit can therefore be too hopeful, by up to about 1 eV.", "The remaining notes are on the crystal's structure and ground state.", "The crystal lies 6 meV per atom above another structure of this formula, one from the Materials Project in space group F-43m."]}, "run_times": {"this_property": ["Our DFT code, r²SCAN single point (4 atoms, 144 k-points): 3 s on 4 vCPUs (AMD EPYC).", "Our DFT code, HSE06 single point (4 atoms, 144 k-points): 9 s on 16 vCPUs (AMD EPYC).", "Our DFT code, r²SCAN single point with band energies (4 atoms, 320 k-points, bands at 4 k-points): 8 s on 4 vCPUs (AMD EPYC).", "Our DFT code, r²SCAN DFPT Γ-point phonons, permittivity and Born charges with their ground state (4 atoms, 144 k-points, 600-point k-mesh for the density and further k-points of its own for the field's response): 31 s on 4 vCPUs (AMD EPYC).", "pydefect, finite-size charge corrections, 53 runs: 2 to 3 s each on 4 vCPUs, summing to 2.0 min.", "Our DFT code, r²SCAN DFPT permittivity and Born charges with their ground state (4 atoms, 144 k-points, 600-point k-mesh for the density and further k-points of its own for the field's response): 29 s on 4 vCPUs (AMD EPYC).", "Our DFT code, RPA@r²SCAN dielectric matrix at one q-point with its ground state (4 atoms, 2×2×2 k-mesh, 813 empty bands, 150 eV screening cutoff): 6 s on 4 vCPUs (AMD EPYC).", "Our DFT code, DD-RSH-CAM single point (4 atoms, 144 k-points): 14 s on 16 vCPUs (AMD EPYC).", "Its runs, timed or not, include those on the perfect crystal, and any on an element, but not those behind its hull of competing phases."]}}